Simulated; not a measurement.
{"molecule": "Bi(vinyl)3", "what": "The cross section and rate for the ionisation of trivinylbismuth by electrons, with its polarisability, in the gas", "formula": "C6H9Bi", "ligands": {"vinyl": "vinyl"}, "about": "Each species is calculated as one molecule in vacuum, in its lowest form found. Molecules are chosen to fill series, and some have never been made.", "series": ["The ions of M(vinyl)3, in the gas", "The ions of BiX3, in the gas", "The ions of Bi(vinyl)ₙ, in the gas"], "method": {"structure": "The lowest form found of the neutral, a singlet, from starts that the learned potential OrbMol-v2 proposed. It was relaxed in ωB97X-D3(BJ), in PySCF.", "cross_section": "The binary-encounter-Bethe (BEB) model of Kim and Rudd (Phys. Rev. A 50, 3954), a formula with no fitted constant, on the binding and kinetic energies of Hartree–Fock orbitals from PySCF 2.15.1. Those are in def2-TZVP. The level with the largest share (93%) of the orbital that ωB97X-D3(BJ)'s ion lacks is moved to ωB97M-V's vertical ionisation energy, as is any that lies above that, and the others keep Hartree–Fock's energies, which are often too deep. The rates depend strongly on those levels, so they're rougher than the peak. It's the total over all the ions that a collision gives, but leaves out excitation followed by autoionisation. Orbitals of like energies are listed together. Atoms beyond Ne have that basis uncontracted, and SBKJC core potentials, after Huo and Kim (Chem. Phys. Lett. 319, 576). Ionisation from those cores is left out.", "on_G₀W₀'s_levels": "The same sum, on ωB97X-D3(BJ)'s orbitals in that basis, with their binding energies from PySCF's G₀W₀ (density-fitted, by analytic continuation), and with no level moved. Each estimates a band of the photoelectron spectrum, without spin–orbit coupling, though beyond about 20 eV a real band often breaks up into satellites. Levels that DFT puts deeper than 40 eV only keep DFT's energies, and are marked so. A level's make-up is Löwdin's, in the free atoms' orbitals.", "dipole_and_polarisability": "ωB97M-V without its VV10 term, in PySCF, with all electrons in x2c-TZVPPall and diffuse functions. The polarisability is the electronic part alone, from the dipole in small static fields."}, "checks_against_measurements": ["On 13 measured peak cross sections of main-group molecules (etchants, CO2 and halides of Si, Ga, Ge and Sn), BEB on Hartree–Fock's levels is off by a mean of 1.54 Å² (20.6%), and it misses the limits that were set beforehand (20% in values, 50% in their differences, and 85% of those with the right sign). Its mean signed error is -9.8%, and its largest is 3.71 Å². Its differences between related molecules are 38% off, and 10 of the 11 that are clearly not zero have the right sign. On those 13, BEB on G₀W₀'s levels is off by 22.7%, and misses the limits too. On 7 more (alcohols, oxides of nitrogen and C2H2), which are too few to judge, the two are off by 12.5% and 20.6%, or 16.1% and 19.5% with a rough value for SiMe4.", "The rates, and the cross sections away from the peak, aren't checked.", "On 240 measured photoelectron bands up to 20 eV, of 50 small closed-shell molecules with no metal (matched in order), G₀W₀ is off by a mean of 0.24 eV (1.6%) and at most 1.0 eV, which passes the limit of 3% that was set beforehand. On 58 measured first bands of closed shells, many with heavy atoms, G₀W₀ is off by a mean of 0.15 eV (1.3%) and at most 0.5 eV, which passes the limit of 3% that was set beforehand. Radicals' aren't checked.", "On 16 measured polarisabilities (of hydrides, halides, three metallocenes and OsO4), ωB97M-V is off by a mean of 0.31 Å³ (3.6%), which passes the limit of 6% that was set beforehand, as do its trends. It had no case like this one, so this counts as unchecked."], "vertical_ionisation_energy_eV": {"ωB97M-V": 8.44, "PBE0-D3(BJ)": 8.3, "r²SCAN-D4": 8.2, "B2GP-PLYP-D3(BJ)": 8.39, "CCSD(T)": 8.45}, "Hartree–Fock_orbitals_[binding_eV,kinetic_eV,electrons]": [[8.9, 21.4, 2, "moved to the ionisation energy"], [10.1, 27.1, 4], [10.3, 25.0, 2], [11.0, 25.9, 4], [14.6, 28.9, 2], [15.2, 31.1, 4], [16.6, 27.9, 6], [18.9, 24.8, 2], [20.7, 32.7, 4], [22.2, 23.7, 2], [27.6, 41.2, 4], [28.2, 37.5, 2], [305.5, 436.0, 12]], "BEB_cross_section_Å²": {"10 eV": 0.399, "12 eV": 1.92, "15 eV": 4.46, "20 eV": 8.66, "30 eV": 14.6, "50 eV": 19.0, "70 eV": 19.6, "100 eV": 18.6, "200 eV": 14.3, "500 eV": 8.17, "1000 eV": 4.9}, "its_peak": {"eV": 66, "Å²": 19.6}, "BEB_rate_coefficient_for_Maxwellian_electrons_m³_per_s": {"kT = 2 eV": {"value": 9.1e-16, "with_the_methods'_highest_and_lowest_ionisation_energies": [9e-16, 9.8e-16]}, "kT = 3 eV": {"value": 6.1e-15, "with_the_methods'_highest_and_lowest_ionisation_energies": [6.1e-15, 6.4e-15]}, "kT = 5 eV": {"value": 3.4e-14, "with_the_methods'_highest_and_lowest_ionisation_energies": [3.4e-14, 3.5e-14]}, "kT = 10 eV": {"value": 1.5e-13, "with_the_methods'_highest_and_lowest_ionisation_energies": [1.5e-13, 1.6e-13]}}, "on_G₀W₀'s_levels": {"G₀W₀_levels_[binding_eV,kinetic_eV,electrons,make-up]": [[8.8, 22.6, 2, "45% Bi 6p, 34% C 2p"], [9.8, 28.7, 4, "81% C 2p"], [10.2, 27.3, 2, "88% C 2p"], [10.5, 26.7, 4, "70% C 2p"], [13.5, 30.3, 2, "56% C 2p, 35% H 1s"], [13.9, 31.8, 4, "66% C 2p, 26% H 1s"], [15.2, 27.9, 6, "66% C 2p, 26% H 1s"], [17.2, 28.3, 2, "45% C 2p, 26% H 1s"], [18.5, 33.6, 4, "32% C 2s, 32% H 1s"], [19.6, 22.0, 2, "37% Bi 6s, 32% C 2p"], [23.7, 41.9, 4, "66% C 2s"], [24.1, 36.4, 2, "63% C 2s"], [279.5, 435.5, 12, "99% C 1s", "DFT's"]], "BEB_cross_section_Å²": {"10 eV": 0.336, "12 eV": 2.04, "15 eV": 4.81, "20 eV": 9.65, "30 eV": 16.3, "50 eV": 20.9, "70 eV": 21.4, "100 eV": 20.3, "200 eV": 15.5, "500 eV": 8.82, "1000 eV": 5.28}, "its_peak": {"eV": 65, "Å²": 21.5}, "BEB_rate_coefficient_for_Maxwellian_electrons_m³_per_s": {"kT = 2 eV": 9.4e-16, "kT = 3 eV": 6.5e-15, "kT = 5 eV": 3.7e-14, "kT = 10 eV": 1.7e-13}, "agreement": "Its first level, at 8.75 eV, is 2% above ωB97M-V's vertical ionisation energy without its spin–orbit shift. Its peak is 9% above that on Hartree–Fock's levels, and its rate at kT = 3 eV is 7% above theirs."}, "in_ωB97M-V": {"dipole_moment_D": 0.07, "mean_polarisability_Å³": 18.1}, "atoms_in_ωB97X-D3(BJ)_Å": "Bi 0.000 0.000 0.000; C 1.587 1.390 2.361; C 0.483 0.712 2.042; H 1.772 1.743 3.384; H 2.357 1.619 1.615; H -0.263 0.503 2.820; C 2.924 0.539 -1.089; C 1.698 1.050 -0.961; H 3.729 1.089 -1.594; H 3.179 -0.450 -0.690; H 1.485 2.045 -1.374; C 1.845 -2.239 1.268; C 1.081 -1.921 0.221; H 2.343 -3.215 1.344; H 2.010 -1.537 2.094; H 0.943 -2.654 -0.585", "run_times": ["ωB97X-D3(BJ) relaxations of a neutral species, with its vibrations, and its single points in four functionals and with spin–orbit coupling, and its ions at that structure, its Hartree–Fock orbitals and its dipole in small fields, in PySCF (16 atoms): 914 s on 8 vCPUs (AMD EPYC).", "ωB97X-D3(BJ) single points of a neutral and its cation, with the neutral's Hartree–Fock orbitals and G0W0 levels, in PySCF (16 atoms): 347 s on 8 vCPUs (AMD EPYC)."]}